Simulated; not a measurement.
{"formula": "Pr3CCl5", "space_group": "C2/c", "property": "band gap under pressure", "method": {"name": "r²SCAN+rVV10, from cells of slightly less and more volume with the shape and atoms relaxed, at 0 K", "program": "our DFT code", "known_error": "In our tests of r²SCAN on nine mostly stiff crystals without moments, the gap's dE/d ln V was on average 1.0 eV from the measured one and its dE/dP 7 meV per GPa, though a soft crystal's error per GPa can be many times that; none of those tests used our PAW files with 4f in the core."}, "notes": ["With 4f held in the core, the band edges are those of the other electrons, and the real crystal may have a 4f level between them.", "The remaining notes are on the crystal's structure and ground state.", "Pr is calculated as trivalent, with its 4f electrons held in the core, so their moment and levels are left out. Its PAW file is pslibrary's, regenerated with an added f projector that was set by agreement with VASP.", "The gap in r²SCAN+rVV10 is usually too narrow, but the 4f levels that are left out, above all Pr's and Tb's, can really lie inside a wide gap, and make the real one narrower still."], "caution": "Some of these results are doubtful; see the notes after them.", "structure": {"cell": {"a": 13.902, "b": 8.658, "c": 15.754, "beta": 97.13}, "sites": [["Pr", "8f", 0.1266, 0.0896, 0.4365], ["Pr", "8f", 0.1412, 0.3553, 0.9531], ["Pr", "8f", 0.2149, 0.3748, 0.2045], ["C", "8f", 0.2302, 0.1181, 0.9291], ["Cl", "8f", 0.0197, 0.1363, 0.5821], ["Cl", "8f", 0.0225, 0.3786, 0.0999], ["Cl", "8f", 0.1257, 0.0904, 0.2539], ["Cl", "8f", 0.1312, 0.3488, 0.7625], ["Cl", "8f", 0.2397, 0.3604, 0.4044]], "relaxed_in": "r²SCAN+rVV10", "starting_structure": "a calculated one from the Materials Project"}, "values": {"gap_slope_with_pressure_meV_per_GPa": -20.8, "gap_slope_with_log_volume_eV": 0.81, "least_direct_gap_slope_with_log_volume_eV": 0.46, "hydrostatic_bulk_modulus_GPa": 38.9}, "ground_state": {"method": "r²SCAN+rVV10", "program": "our DFT code", "energy_above_hull_meV_per_atom": 15, "band_gap_eV": 2.55, "magnetic_order_without_4f_moments": "none"}, "notes_on_the_results": {"notes": ["With 2% less and more volume (steps of 0.02 in ln V), and the shape and atoms relaxed, the pressure changes by +0.83 and −0.73 GPa, which is a bulk modulus of 38.9 GPa. Each 1% of volume changes a by 0.33%, b by 0.33% and c by 0.34%, and the angles too.", "The r²SCAN+rVV10 gap changes by −18 meV when squeezed and by +14 meV when stretched, so dE/d ln V is 0.81 eV and dE/dP is −20.8 meV per GPa.", "The least direct gap changes by −9 meV when squeezed and by +9 meV when stretched, so its dE/d ln V is 0.46 eV and its dE/dP is −11.8 meV per GPa.", "A slope of under 1 eV in the volume is within the method's error, so even its sign is unsure.", "The remaining notes are on the crystal's structure and ground state.", "Learned potentials relaxed some other structures of this formula and put them higher, and DFT didn't calculate them, so one may still be lower."]}, "run_times": {"this_property": ["Our DFT code, r²SCAN+rVV10 relaxation in a fixed cell, 9 runs (36 atoms, 50 k-points): from 30 s (1 step) to 1.9 min (5 steps) on 16 vCPUs, summing to 9.6 min.", "Our DFT code, r²SCAN+rVV10 single point with band energies, 3 runs (36 atoms, 15 k-points, bands at 34 k-points): 22 to 38 s each on 16 vCPUs, summing to 88 s.", "Together these used 2.9 vCPU-hours."]}}